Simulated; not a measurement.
{"formula": "CaFe4As3", "space_group": "Pnma", "property": "orbital make-up of the electronic states", "method": {"name": "r²SCAN, with Löwdin's projections of the states", "program": "our DFT code", "known_error": "In our tests on 61 crystals, our DFT code and VASP agreed within 0.05 eV on a centre and 1 point on a share nine times in ten, but another choice of orbitals often changes a share by 10 to 60% of itself, and typically moves a centre by 0.1 eV, or by 0.3 for an early metal's d and 0.7 for a metal's p."}, "notes": ["Our DFT code projects the states on free atoms' orbitals, made orthogonal by Löwdin's method, and our own script averages over energy, so counts and shares are approximate.", "A shell's centre is the mean energy of the middle 80% of its filled states, over all its element's atoms, and its marks are the means around their 10% and 90% points. Its count includes its share of the bonds, so a formally empty shell has one too.", "Energies are from the Fermi level, and states are counted down to −12 eV, or −17 for As 4s and As 4p. A shell may have gaps between its marks, so its centre is a mean and needn't be a level. Weight in a distant band can pull a mark far out, and the centre too.", "Densities of states are of both spins, and are converged to about 5%, except beside narrow peaks and in dips. Those at the Fermi level are averaged over about 0.1 eV, so beside a steep edge they take in its tail.", "The rest of the states lies in shells that aren't named, such as most elements' outer s, or in no orbital, as between the atoms. Most metals' empty p shells aren't projected on, so their neighbours' counts and shares take in part of that weight.", "The empty d shell of Ca is projected on for the shares, and not for the counts.", "The d shell of Ca is wide enough to take in part of the neighbours' states, so its weight at the Fermi level can be too high.", "The remaining notes are on the crystal's structure and ground state.", "r²SCAN puts the magnetic metals Cr, Fe and Co too low in energy beside many of their compounds, so one that has been made can seem unstable, most of all where that element is among its competing phases.", "In square sheets of Fe in tetrahedra, r²SCAN gives moments that are too large, and often a gap. Real crystals with such sheets are mostly metals, with smaller moments or, as in FeSe and LiFeAs, no magnetic order.", "r²SCAN can give a metal moments that are too large, or that the real one lacks, and can choose the wrong order."], "structure": {"cell": {"a": 11.844, "b": 3.875, "c": 11.566}, "sites": [["Ca", "4c", 0.1538, 0.25, 0.0766], ["Fe", "4c", 0.1949, 0.25, 0.7927], ["Fe", "4c", 0.1781, 0.25, 0.383], ["Fe", "4c", 0.4368, 0.25, 0.9741], ["Fe", "4c", 0.4739, 0.25, 0.1884], ["As", "4c", 0.1422, 0.25, 0.5921], ["As", "4c", 0.3981, 0.25, 0.7639], ["As", "4c", 0.39, 0.25, 0.3837]], "relaxed_in": "r²SCAN", "starting_structure": "a measured one from the Crystallography Open Database"}, "values": {"filled_shells": {"Fe 3d": {"electrons_per_atom": 6.7, "centre_eV": -3.03, "lower_mark_eV": -5.0, "upper_mark_eV": -0.9}, "As 4s": {"electrons_per_atom": 1.7, "centre_eV": -11.79, "lower_mark_eV": -12.9, "upper_mark_eV": -7.3}, "As 4p": {"electrons_per_atom": 4.2, "centre_eV": -3.88, "lower_mark_eV": -6.2, "upper_mark_eV": -1.2}}, "states_at_the_fermi_level_per_eV_per_atom": 0.49, "mean_states_per_eV_per_atom_in_ranges_from_the_fermi_level": {"−1.5 to 0 eV": 0.61, "−0.3 to 0 eV": 0.46, "0 to 0.3 eV": 0.48, "0 to 1.5 eV": 0.78}, "shares_at_the_fermi_level_percent": {"Fe 3d": 65, "As 4p": 22, "Ca 3d": 5, "As 4s": 2, "the rest": 6}, "states_at_the_fermi_level_per_eV_per_atom_of_its_element": {"Ca 3d": 0.21, "Fe 3d": 0.63, "As 4s": 0.021, "As 4p": 0.29}}, "ground_state": {"method": "r²SCAN", "program": "our DFT code", "energy_above_hull_meV_per_atom": 5, "magnetic_order": "antiferromagnetic"}, "notes_on_the_results": {"notes": ["Within 1.5 eV of the Fermi level the density of states, per eV and atom and averaged over about 0.1 eV, is highest (1.14) at +1.40 eV. Within 1.5 eV of the Fermi level it is lowest (0.41) at −0.60 eV."]}, "run_times": {"this_property": ["Our DFT code, r²SCAN single point with density of states, 2 runs (32 atoms, 81 k-points, 612-point k-mesh for the density of states, spin-polarised): 8.2 to 9.2 min each on 16 vCPUs (AMD EPYC).", "Of these, the runs added for the analysis of the shells (methods run: r²SCAN) used 2.5 vCPU-hours.", "Of these, the runs added for the analysis of the Fermi level (methods run: r²SCAN) used 2.2 vCPU-hours.", "A calculation may also rest on runs that weren't added for it."]}}